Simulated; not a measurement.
{"formula": "Ag3PO4", "space_group": "P-43n", "property": "the band gap in LAK, TASK, mTASK or HLE17, semilocal stand-ins for a hybrid", "method": {"name": "a meta-GGA made for gaps, starting from the crystal as relaxed in r²SCAN", "program": "VASP 6.6.1", "settings": {"functional": "mTASK"}, "run_in": "mTASK", "in_general": "Each meta-GGA is self-consistent on the ground state's structure and magnetic order, without spin–orbit coupling. Against measured gaps, our mean signed errors for s–p semiconductors and for insulators over 4.5 eV were: TASK +0.1 and −0.5 eV, mTASK +0.4 and +0.5, LAK −0.2 and −2.4, HLE17 −0.3 and −1.7, and r²SCAN −0.6 and −2.5. All were low for oxides with empty d shells, and TASK averaged −0.7 in oxides and fluorides. VASP gives the levels, and our own scripts find the band edges. Any check in GPAW calls Libxc through a wrapper of our own for LAK and HLE17, and makes some of its PAW files afresh."}, "values": {"band_gap_in_mTASK_in_eV": 1.51, "excess_of_the_least_direct_gap_over_the_band_gap_in_mTASK_in_eV": 0.13}, "structure": {"cell": {"a": 6.019}, "sites": [["Ag", "6c", 0.25, 0.5, 0], ["P", "2a", 0, 0, 0], ["O", "8e", 0.1488, 0.1488, 0.1488]], "relaxed_in": "r²SCAN", "starting_structure": "a measured one from the Crystallography Open Database"}, "notes_on_the_results": {"notes": ["Band gap in mTASK, by VASP, on the structure that r²SCAN gave: 1.51 eV, indirect, from M to Γ. The least direct gap is 1.65 eV, at Γ.", "Band gap in r²SCAN itself, by our DFT code in the ground state: 0.59 eV, indirect, from M to Γ."]}, "run_times": {"this_calculation": ["VASP, mTASK ground state and band-edge search (16 atoms, 5×5×5 k-mesh): 1.9 min on 16 vCPUs (AMD EPYC)."]}}